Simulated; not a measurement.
{"formula": "InTe", "space_group": "R3m", "property": "piezoelectric response", "method": {"name": "r²SCAN+rVV10, from the Berry phases and stresses of strained cells, the Born charges and the vibrations at Γ, at 0 K, with the response to a field in r²SCAN", "program": "dft", "known_error": "In our tests of r²SCAN on three crystals like wurtzite, d₃₃ was 2 to 20% from the measured one, and a soft crystal's coefficients, or those whose electrons' and atoms' parts largely cancel, can be much further off."}, "notes": ["The coefficients are the independent ones of one domain, in Voigt's notation, with x along a and y in the plane of a and b. e is for a held strain, and d for a free crystal. Both change sign in the inverted crystal.", "The values leave out spin–orbit coupling.", "The remaining notes are on the crystal's structure and ground state.", "Without spin–orbit coupling, a narrow gap in r²SCAN+rVV10 of a compound of Sb, Te, Hg or Tl can be too wide as well as too narrow."], "caution": "Some of these results are doubtful; see the notes after them.", "structure": {"cell": {"a": 4.312, "c": 26.659}, "sites": [["In", "3a", 0, 0, 0], ["In", "3a", 0, 0, 0.1042], ["Te", "3a", 0, 0, 0.2816], ["Te", "3a", 0, 0, 0.4894]], "relaxed_in": "r²SCAN+rVV10", "starting_structure": "a calculated one from the Open Quantum Materials Database"}, "values": {"largest_longitudinal_e_C_per_m2": 0.07, "largest_longitudinal_d_pC_per_N": 2.5, "largest_shear_d_pC_per_N": 4.9, "size_of_hydrostatic_d_pC_per_N": 1.8, "largest_longitudinal_g_mV_m_per_N": 27.9, "largest_thickness_coupling_k2_percent": 0.1, "largest_shear_thickness_coupling_k2_percent": 0.2, "largest_clamped_film_e31f_C_per_m2": 0.03, "largest_harvesting_figure_GPa": 0.01, "e_C_per_m2": {"e15": 0.05, "e22": -0.02, "e31": 0.02, "e33": 0.05}, "d_pC_per_N": {"d15": 4.9, "d22": -0.2, "d31": 0.0, "d33": 1.9}, "elastic_constants_GPa": {"C11": 57.4, "C12": 18.1, "C13": 10.8, "C33": 27.6, "C44": 9.5, "C14": 2.7}}, "ground_state": {"method": "r²SCAN+rVV10", "program": "dft", "energy_above_hull_meV_per_atom": 0, "magnetic_order": "none"}, "notes_on_the_results": {"notes": ["The longitudinal e is largest in size along (x, y, z) = (0.00, −0.75, 0.66), at +0.07 C/m². Of that, +0.23 comes from the electrons with the atoms held, and −0.16 from the atoms' shifts, to which the vibration at 144 cm⁻¹ (52% In and 48% Te, by kinetic energy) gives −0.29.", "A plate's most nearly longitudinal thickness vibration has a coupling k² of up to 0.1%, with the plate's normal along (x, y, z) = (0.00, −0.36, 0.93). Along it, the static permittivity with the cell held is 9.1, and the stiffness against stretching is 29 GPa. A shear thickness vibration's k² is up to 0.2%, with the normal along (x, y, z) = (0.00, 1.00, 0.10). Its motion is along (x, y, z) = (0.00, 0.02, 1.00), with an e of 0.05 C/m² in size and a stiffness at zero field of 9.7 GPa. The static permittivity along that normal is 11.7.", "In a film that its substrate holds in the plane, the transverse coefficient e₃₁,f, which is the charge on its faces for a stretch in the plane, is up to 0.03 C/m² in size, with the film's normal along (x, y, z) = (0.00, 0.71, 0.70). The harvesting figure e₃₁,f²/ε is under 0.1 GPa.", "In size, the largest longitudinal d is 2.5 pC/N, along (x, y, z) = (0.00, −0.70, 0.71). The largest voltage coefficient g of a plate with electrodes on its faces, which is d over the free crystal's permittivity, both along its normal, is 27.9 mV m/N, along (x, y, z) = (0.00, −0.59, 0.81). The largest shear coefficient of any cut is 4.9 pC/N in size, with the field along a, and the shear in a plane that contains the field. The hydrostatic coefficient, which is the polarisation that an equal pressure on all sides gives, is 1.8 pC/N in size. For a field along the polar axis, in whichever sense gives the larger result, the least of the three principal strain coefficients is 0.0 pC/N. That is no further from zero than its error of 0.8 pC/N, so its sign isn't settled.", "No total e here reaches 0.1 C/m², and two programs' values can differ by 0.02 C/m², so e and the figures that follow from it are rough."]}, "run_times": {"this_property": ["r²SCAN+rVV10 finite-difference Γ-point phonons with their ground state (4 atoms, 338 k-points): 25 s on 16 vCPUs (AMD EPYC).", "r²SCAN DFPT permittivity and Born charges with their ground state (4 atoms, 338 k-points, further k-points of its own for the field's response): 33 s on 16 vCPUs (AMD EPYC).", "r²SCAN+rVV10 single point with Berry-phase polarisation (4 atoms, 11×11×11 k-mesh): 25 s on 4 vCPUs (AMD EPYC).", "r²SCAN+rVV10 single point with Berry-phase polarisation, 4 runs (4 atoms, 11×11×11 k-mesh): 16 to 17 s each on 16 vCPUs (AMD EPYC), summing to 66 s.", "Together these used 35 vCPU-minutes."]}}